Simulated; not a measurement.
{"formula": "AgIn2F7", "space_group": "R-3m", "property": "elastic stiffness", "method": {"name": "r²SCAN, from the stresses under strains of about 1% with the atoms relaxed, at 0 K", "program": "dft", "known_error": "In our tests of r²SCAN on semiconductors and insulators without moments, the bulk modulus was typically 6% from the measured one (167 crystals), and the shear modulus 4%, mostly too high (57)."}, "notes": ["The constants are the independent ones, in Voigt's notation, with x along a and y in the plane of a and b.", "The first three moduli are a polycrystal's, as Hill's means of Reuss's and Voigt's bounds, and they give the sound speeds and the Debye temperature. The hydrostatic bulk modulus is a single crystal's, in the limit of zero pressure. The minimum conductivity is Cahill's estimate of what vibrations alone would carry in the same solid fully disordered, at high temperature, and isn't the crystal's.", "An elastically stable crystal can still have unstable vibrations.", "The remaining notes are on the crystal's structure and ground state.", "r²SCAN puts Cu's and Ag's filled d levels too high, so such a compound's gap is typically 1 to 2 eV too narrow, and can close."], "caution": "Some of these results are doubtful; see the notes after them.", "structure": {"cell": {"a": 3.807, "c": 31.764}, "sites": [["Ag", "3a", 0, 0, 0], ["In", "6c", 0, 0, 0.435], ["F", "3b", 0, 0, 0.5], ["F", "6c", 0, 0, 0.0862], ["F", "6c", 0, 0, 0.2164], ["F", "6c", 0, 0, 0.3705]], "relaxed_in": "r²SCAN", "starting_structure": "a calculated one from the Alexandria database"}, "values": {"bulk_modulus_GPa": 92.4, "shear_modulus_GPa": 23.0, "young_modulus_GPa": 63.6, "poisson_ratio": 0.39, "elastically_stable": true, "elastic_constants_GPa": {"C11": 131, "C12": 94.9, "C13": 58.8, "C33": 146, "C44": 25.6, "C14": 9.9}, "density_g_per_cm3": 5.88, "hydrostatic_bulk_modulus_GPa": 92.2, "bulk_modulus_bounds_GPa": [92.2, 92.5], "shear_modulus_bounds_GPa": [19.1, 26.8], "universal_anisotropy_index": 2.0, "bulk_over_shear_modulus": 4.02, "young_moduli_along_x_y_z_GPa": [48.8, 48.8, 116], "linear_compressibilities_along_x_y_z_per_TPa": [3.35, 3.35, 4.14], "longitudinal_sound_speed_km_per_s": 4.57, "transverse_sound_speed_km_per_s": 1.98, "mean_sound_speed_km_per_s": 2.23, "debye_temperature_K": 281, "minimum_lattice_thermal_conductivity_W_per_m_K": 0.85}, "ground_state": {"method": "r²SCAN", "program": "dft", "energy_above_hull_meV_per_atom": 52, "magnetic_order": "none"}, "notes_on_the_results": {"notes": ["The crystal is so anisotropic that its polycrystal's shear modulus, and what follows from that, is only a rough guide."]}, "run_times": {"this_property": ["r²SCAN relaxation in a fixed cell for the elastic constants, 4 runs (10 atoms, 169 k-points): from 9 s (4 steps) to 13 s (5 steps) on 16 vCPUs (AMD EPYC), summing to 43 s.", "r²SCAN relaxation in a fixed cell for the elastic constants (10 atoms, 169 k-points, 1 step): 10 s on 4 vCPUs (AMD EPYC).", "Together these used 12 vCPU-minutes."]}}